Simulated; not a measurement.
{"formula": "PbMgCdF6", "space_group": "P-31c", "property": "effective masses", "method": {"name": "r²SCAN without spin–orbit coupling or phonons, as the bare bands' conductivity masses, averaged over each edge's carriers at 300 K", "program": "The DFT code and BoltzTraP2 26.3.1", "known_error": "Without spin–orbit coupling, masses in compounds of Tl, Pb, Bi, Po or At can be far off, and in our tests on two lead chalcogenides were about four times the measured ones or more."}, "notes": ["A carrier's mass is the harmonic mean over directions.", "The distance to the next band is the least at one k-point, among the states within 0.1 eV of the edge.", "Spin–orbit coupling on its heavy atoms can change the masses markedly.", "Coordinates of k are in the reciprocal axes of the conventional cell.", "The remaining notes are on the crystal's structure and ground state.", "Without spin–orbit coupling, the gap in r²SCAN of a halide of Tl or Pb is typically about 10% too narrow.", "With spin–orbit coupling a gap in r²SCAN is usually too narrow, so it needn't be nearer the real one than the gap without."], "structure": {"cell": {"a": 5.595, "c": 10.156}, "sites": [["Pb", "2b", 0, 0, 0], ["Mg", "2c", "1/3", "2/3", 0.25], ["Cd", "2d", "2/3", "1/3", 0.25], ["F", "12i", 0.0317, 0.3758, 0.1411]], "relaxed_in": "r²SCAN", "starting_structure": "a calculated one from the Alexandria database"}, "values": {"electron_mass_mₑ": 0.69, "electron_masses_by_direction_mₑ": {"in the ab plane": 0.65, "along c": 0.8}, "electron_density_of_states_mass_mₑ": 0.68, "effective_density_of_conduction_states_at_300_K_per_cm3": 1.4e+19, "conduction_bottom_at": "Γ", "distance_to_the_next_conduction_band_eV": 0.76, "hole_mass_mₑ": 1.4, "hole_masses_by_direction_mₑ": {"in the ab plane": 1.6, "along c": 1.2}, "hole_density_of_states_mass_mₑ": 2.2, "effective_density_of_valence_states_at_300_K_per_cm3": 8e+19, "valence_top_at": "near k = (0.33, 0.33, 0.4)", "distance_to_the_next_valence_band_eV": 0.42}, "ground_state": {"method": "r²SCAN", "program": "dft", "energy_above_hull_meV_per_atom": 51, "magnetic_order": "none"}, "run_times": {"this_property": ["r²SCAN single point with band energies, 2 runs (18 atoms, 48 k-points): 10 s (bands at 1 k-point) and 24 s (bands at 35 k-points) on 4 vCPUs (Intel Xeon).", "r²SCAN single point with band energies, 4 runs (18 atoms, 48 k-points): from 7 s (bands at 200 k-points) to 24 s (bands at 320 k-points) on 16 vCPUs, summing to 66 s.", "BoltzTraP2, band interpolation and Boltzmann transport (18 atoms, 4 bands, 412 irreducible k-points): 6 s on 4 vCPUs (AMD EPYC).", "Together these used 20 vCPU-minutes."]}}